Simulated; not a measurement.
{"defect": "a vacancy of O", "place": "0.1 Å into the amorphous SiO₂ from interface 3, the second interface of SiO₂ with HfO₂", "stack": "HfO₂/SiO₂ on Si(001)", "series": ["the O vacancy in a stack of HfO₂/SiO₂ on Si(001), by its depth at interface 3, the second interface of SiO₂ with HfO₂"], "model": "The clean cell has 289 atoms and is 10.9 × 10.9 Å in the plane. It repeats 16 Å of Si, 6 Å of amorphous SiO₂, 10 Å of amorphous HfO₂ and 6 Å of amorphous SiO₂, with no vacuum. The cell is a periodic stack of 16 Å of Si(001), at its own r²SCAN lattice in the plane, and 10 Å of amorphous HfO₂, of about 9.5 g/cm³, with 6 Å of amorphous SiO₂ between them on each side. The channel's two faces have 24 Si–O and 4 Si–H bonds, and 2 Si–Si between their own atoms. The film has just enough oxygen to close every shell. The learned potentials NEP89 and PET-MAD melted the film and cooled it over about 160 ps, with restraints that kept the faces' chosen bonds, the layers and a small dipole, and kept it from crystallising. It was chosen from several such quenches for a clean gap and a weak field in the channel, in r²SCAN. r²SCAN made and undid 24 defects in it, to let it settle, and relaxed its atoms and its period. A real interface has many local structures, and this is only one model.", "method": "Plane-wave PAW DFT in our DFT code, with waves that fade out about a cutoff of 510 eV and end at 561, the one k-point (¼, ¼, ¼) and 0.01 eV of Gaussian smearing. The meta-GGA r²SCAN and the screened hybrid HSE06 each relaxed all the atoms, at a fixed lattice. The learned potential PET-MAD, which knows no charge, relaxed 36 starts near this site and proposed 8 forms. Rough neutral single points, and then the relaxed states' orbitals, suggested which charges could be stable with the Fermi level between about -1.6 and 2.7 eV on HSE06's scale below. No charge past ±4 was tried, nor past ±2 in a cell that differs from the clean one only by an O atom or an added H. r²SCAN relaxed the likeliest forms, and some that were built by rule, with the charge +2, +1 or 0. In each charge that it held, it also relaxed any new form among the lowest two that another learned potential found from those forms and 32 or more distortions. That search had two rounds, whose starts and forms are counted together, repeats included. The second had more and other distortions, and handed up to twice as many forms to r²SCAN. HSE06 relaxed the lowest of them and further starts, with the charge +2, +1 or 0. Each charge's lowest state was then solved again, in every functional, with a free spin and a search for lower electronic states. A charge counts only if it stays at the defect. Its periodic images are removed by this study's own solution of Komsa and Pasquarello's model, with a Gaussian charge and a fitted dipole between layers of calculated permittivity, lined up at the far atoms. As a check, HSE06 relaxed each state again in a cell of twice the area, without that search. A layer's band edges are calculated apart, in the same functional on a k-mesh, and lined up by the potential at its inner atoms. They are the bulk material's, and lack a thin layer's confinement, though a monolayer's are those of the lone sheet. A crystal's have r²SCAN's shift from spin–orbit coupling, which nothing else has, and a glass's lie in the tails of its bands. No energy has vibrations or temperature.", "known_errors": "Against 10 measured levels of dangling bonds at Si and SiC under SiO₂, HSE06 was 0.58 eV off on average (28% of the gap). That failed our check, as it did no better between like cases than predicting no change. On Si its +1/0 levels were on average 0.31 eV too low (28%), and its 0/−1 levels 0.13 eV too high (12%). On SiC those of a C adatom over a second-layer C, which may not be the measured centre, were 2.01 eV too high (62%). Against 46 measured levels of main-group defects in bulk crystals, placed in the middle of such stacks' channels, HSE06 gave a value for 43, and was 0.13 eV off on average (7% of the gap). That missed our marks, but beat predicting no change between like cases. Against 24 measured levels of transition metals placed likewise, HSE06 was 0.18 eV off on average (13% of the gap). That passed our check. Against 9 measured levels in insulators, which are less surely assigned, HSE06 gave a value for 7, and was 0.54 eV off on average (8% of the insulator's calculated gap), mostly too low. That missed our marks, but beat predicting no change between like cases. Against 36 measured valence offsets at insulators, HSE06 was 0.73 eV off on average (36% of their size), mostly too low. That missed our marks, but beat predicting no change between like cases. HSE06's isotropic hyperfine couplings were a median of 22% from 9 measured ones. That missed our marks, but beat predicting no change between like cases. This stack's HSE06 barrier for holes from Si into amorphous SiO₂, as a mean over its interfaces, is 0.61 eV (14%) under the median of 4 laboratories' measurements. This stack's HSE06 barrier for holes from amorphous HfO₂ into amorphous SiO₂, as a mean over its interfaces, is 0.54 eV (53%) under the median of 2 laboratories' measurements. This stack's HSE06 barrier for electrons from the valence edge of Si into amorphous SiO₂, as a mean over its interfaces, is 0.63 eV (15%) under the median of 2 laboratories' measurements. A 4×4 k-mesh moved r²SCAN's formation energies of seven defects by up to 0.03 eV (about 1%) in a stack on Si that is 12 Å wide, and a Si vacancy's by 0.18 eV (about 5%) in one of 11 Å. The search for forms had one round unless the method says two, and it can miss a lower one, above all in a glass. After one round, a harder search put some charge over 0.1 eV lower in r²SCAN in 18 of 70 random defects, by 0.55 eV on average (19% of those formation energies) and up to 1.3. After two, a third round did so in 8 of 50 others, by 0.47 eV on average (23% of those formation energies) and up to 1.0. A state with fewer than two unpaired electrons had our DFT code's light search for lower electronic states, and its standard one lowered none of 180 such states. In 139 defects, VASP's r²SCAN levels on the same structures differed by 0.02 eV on average (0.8% of the first layer's HSE06 gap).", "notes": ["The defect may have further levels in its own layer's wider gap, since a charge whose orbital lies in the bands of Si can't be kept on it here."], "conventions": "Edges, levels and orbitals count from each functional's own valence edge of Si, where that layer comes nearest to the defect. A formation energy has the Fermi level there, and exchanges atoms with O₂ molecules. Atoms keep their numbers in the clean stack. The near atoms' places count from the defect's centre, with z across the layers. Each is at its periodic image nearest that, so a bond may cross the cell's edge. An IAO charge is an atom's charge in our DFT code's intrinsic atomic orbitals. A distortion includes any shift of whole layers against each other, which so small a cell can exaggerate.", "the_site_in_the_clean_stack_in_HSE06": {"atoms": [{"atom": "O184", "bonds_angstrom": ["Hf 1.947", "Hf 2.039", "Hf 2.229"], "bond_angles_degrees": [107.1, 110.5, 136.2], "iao_charge": -0.72}], "distances_between_its_neighbours_angstrom": [3.21, 3.51, 3.88]}, "band_edges_eV": {"HSE06": {"Si": {"valence": 0.0, "conduction": 1.13}, "amorphous HfO₂": {"valence": -3.22, "conduction": 2.34}, "amorphous SiO₂": {"valence": -3.86, "conduction": 3.62}}, "HISS": {"Si": {"valence": 0.0, "conduction": 1.41}, "amorphous HfO₂": {"valence": -3.63, "conduction": 2.73}, "amorphous SiO₂": {"valence": -4.38, "conduction": 4.17}}, "TASK": {"Si": {"valence": 0.0, "conduction": 1.0}, "amorphous HfO₂": {"valence": -2.97, "conduction": 2.35}, "amorphous SiO₂": {"valence": -3.63, "conduction": 4.87}}, "r²SCAN": {"Si": {"valence": 0.0, "conduction": 0.76}, "amorphous HfO₂": {"valence": -2.72, "conduction": 1.73}, "amorphous SiO₂": {"valence": -3.27, "conduction": 3.09}}, "G₀W₀ from HSE06, in the bulk crystal, on HSE06's scale, with no like correction to the defect's levels": {"known_error": "G₀W₀'s edges aren't shown to be better than the hybrids'. It has no vertex terms or vibrations, its gap of Si is 1.41 eV, or 26% over the 1.12 measured at room temperature, and a start from r²SCAN made seven crystals' gaps 6 to 15% narrower.", "Si": {"valence": -0.55, "conduction": 0.86}}}, "lowest held charges as the Fermi level rises through the gap of Si": {"HSE06": ["+1", "0"], "HISS": ["+1", "0"], "TASK": ["+1", "0"], "r²SCAN": ["+1", "0"]}, "charge_transition_levels": [{"charges": "+1/0", "eV": {"HSE06": 0.36, "HISS": 0.54, "TASK": 0.32, "r²SCAN": 0.15}, "against Si": {"in the gap": ["HSE06", "HISS", "TASK", "r²SCAN"]}, "in_HSE06": {"both_charges_can_be_the_lowest": true, "mass_weighted_distortion_angstrom_root_u": 4.7, "from the edges of Si, eV": {"over_valence": 0.36, "under_conduction": 0.77}, "from the edges of amorphous HfO₂, eV": {"over_valence": 3.58, "under_conduction": 1.98}, "from the edges of amorphous SiO₂, eV": {"over_valence": 4.22, "under_conduction": 3.26}, "at the fixed atoms of charge +1": {"vertical_level_eV": 1.28, "relaxation_energy_eV": 0.92}, "eV in a cell of twice the area": 0.37}}], "charge_states": [{"charge": "+1", "formation_energy_eV": {"HSE06": 5.62, "HISS": 5.82, "r²SCAN": 6.08}, "in_HSE06": {"net_spin_moment_mu_B": 1, "atoms": [{"atom": "Hf266", "bonds_angstrom": {"O155": 1.96, "O187": 2.076, "O219": 2.1, "O145": 2.169, "O192": 2.261}, "iao_charge": 1.4, "iao_charge_in_the_clean_stack": 1.65}, {"atom": "Hf278", "bonds_angstrom": {"O157": 1.955, "O235": 2.035, "O226": 2.076, "O145": 2.176, "O191": 2.261, "O186": 2.329}, "iao_charge": 1.52, "iao_charge_in_the_clean_stack": 1.61}, {"atom": "Hf170", "bonds_angstrom": {"O162": 1.932, "O171": 1.967, "O207": 2.053, "O186": 2.087, "O248": 2.197}, "iao_charge": 1.62, "iao_charge_in_the_clean_stack": 1.63}], "distances_across_the_defect_angstrom": {"Hf266–Hf278": 3.21, "Hf278–Hf170": 3.94, "Hf266–Hf170": 4.26}, "largest_move_of_a_host_atom_angstrom": {"within 5 Å": 0.33, "beyond": 0.17}, "hirshfeld_spins": {"Hf266": 0.51, "Hf278": 0.26}, "hyperfine_couplings_MHz": [{"atom": "Hf266", "isotope": "Hf-177", "isotropic": 504.6, "principal_values": [498.6, 502.6, 512.6]}, {"atom": "Hf278", "isotope": "Hf-177", "isotropic": 135.7, "principal_values": [122.1, 125.8, 159.1]}, {"atom": "O145", "isotope": "O-17", "isotropic": -16.4, "principal_values": [-21.0, -14.2, -14.0]}, {"atom": "O219", "isotope": "O-17", "isotropic": -11.7, "principal_values": [-15.1, -10.3, -9.6]}], "localised_orbitals": [{"eV": -1.39, "spin": "up", "filling": 1.0, "share_on_the_near_atoms": 0.91, "largest_shares": {"Hf266": 0.43, "Hf278": 0.2}}, {"eV": 0.99, "spin": "down", "filling": 0.0, "share_on_the_near_atoms": 0.9, "largest_shares": {"Hf266": 0.39, "Hf278": 0.21}}, {"eV": 2.35, "spin": "up", "filling": 0.0, "share_on_the_near_atoms": 0.35, "largest_shares": {"Hf266": 0.14, "Hf174": 0.06, "Hf278": 0.05, "Hf274": 0.03}}], "included_correction_for_periodic_images_eV": -0.05, "near_atoms_angstrom": {"Hf266": [1.8, 0.78, 0.72], "Hf278": [0.37, -2.05, 0.23], "O186": [-1.8, -1.21, 0.21], "Hf170": [-2.36, 0.77, -0.17], "O219": [1.88, 1.18, -1.34], "O155": [0.9, 0.35, 2.41], "O187": [0.76, 2.56, 0.48], "O226": [0.47, -1.97, -1.84], "O145": [2.36, -1.32, 0.73], "O207": [-1.4, 2.13, -1.38], "O157": [-0.01, -2.06, 2.14], "O171": [-2.12, 1.45, 1.65], "O248": [-2.36, -0.17, -2.16], "Si203": [-0.02, -0.8, 3.15], "Si222": [-2.55, -2.6, -0.24], "O191": [-1.21, -3.49, -0.51], "Hf126": [1.1, 3.13, -1.71], "O235": [1.24, -3.82, -0.26], "O192": [4.02, 0.37, 0.56], "O162": [-4.28, 0.62, -0.01]}}, "change of HSE06's formation energy in a cell of twice the area, eV": -0.01}, {"charge": "0", "formation_energy_eV": {"HSE06": 5.98, "HISS": 6.35, "r²SCAN": 6.23}, "in_HSE06": {"net_spin_moment_mu_B": 0, "atoms": [{"atom": "Hf266", "bonds_angstrom": {"O155": 1.976, "O187": 2.088, "O145": 2.148, "O219": 2.152, "O192": 2.503}, "iao_charge": 1.17, "iao_charge_in_the_clean_stack": 1.65}, {"atom": "Hf278", "bonds_angstrom": {"O157": 1.962, "O235": 2.104, "O226": 2.115, "O145": 2.228, "O186": 2.268, "O191": 2.346}, "iao_charge": 1.4, "iao_charge_in_the_clean_stack": 1.61}, {"atom": "Hf170", "bonds_angstrom": {"O162": 1.956, "O171": 1.977, "O207": 2.047, "O186": 2.078, "O248": 2.222}, "iao_charge": 1.56, "iao_charge_in_the_clean_stack": 1.63}], "distances_across_the_defect_angstrom": {"Hf266–Hf278": 3.06, "Hf278–Hf170": 3.68, "Hf266–Hf170": 3.94}, "largest_move_of_a_host_atom_angstrom": {"within 5 Å": 0.21, "beyond": 0.11}, "localised_orbitals": [{"eV": -0.23, "spin": "both", "filling": 1.0, "share_on_the_near_atoms": 0.93, "largest_shares": {"Hf266": 0.4, "Hf278": 0.24, "Hf170": 0.07}}], "included_correction_for_periodic_images_eV": 0.0, "near_atoms_angstrom": {"Hf266": [1.65, 0.73, 0.71], "Hf278": [0.3, -1.97, 0.24], "O186": [-1.87, -1.3, 0.27], "Hf170": [-2.19, 0.71, -0.14], "O219": [1.94, 1.24, -1.36], "O187": [0.7, 2.57, 0.43], "O155": [0.94, 0.4, 2.52], "O145": [2.36, -1.3, 0.75], "O226": [0.46, -2.03, -1.87], "O207": [-1.44, 2.15, -1.4], "O157": [0.0, -2.04, 2.17], "O171": [-2.11, 1.48, 1.68], "O248": [-2.26, -0.22, -2.16], "Si203": [0.0, -0.77, 3.17], "Si222": [-2.6, -2.65, -0.27], "Hf126": [1.15, 3.14, -1.72], "O191": [-1.27, -3.52, -0.56], "O235": [1.22, -3.79, -0.26], "O192": [4.11, 0.34, 0.49], "O162": [-4.14, 0.63, -0.06]}}, "change of HSE06's formation energy in a cell of twice the area, eV": 0.0}], "to_add_to_HSE06's_formation_energies_eV": {"with O from amorphous SiO₂ that is in equilibrium with the element Si": -4.29}, "charges_tried_and_not_held": {"HSE06": {"+2": "a hole lay in the stack's own filled states, wholly or in part"}, "r²SCAN": {"+2": "a hole lay in the stack's own filled states, wholly or in part"}}, "agreement_of_the_functionals": {"formation_energies_of_one_sign": "2 of 2"}, "run_times": ["r²SCAN relaxation in our DFT code, 8 runs (288 to 289 atoms): 156 to 1,137 s each on 16 vCPUs (AMD EPYC, Intel Xeon).", "search of the defect's forms with the learned potential PET-MAD, 2 runs (288 atoms): 259 to 345 s each on 16 vCPUs (Intel Xeon).", "r²SCAN single point with a search for lower states in our DFT code (289 atoms): 184 s on 32 vCPUs (AMD EPYC).", "r²SCAN rough single points on the proposed forms in our DFT code, 2 runs (288 atoms): 256 to 276 s each on 16 vCPUs (AMD EPYC, Intel Xeon).", "relaxations with a learned potential, and not DFT, 4 runs (288 atoms): 7 to 16 s each on one shared H100.", "r²SCAN single point with a search for lower states in our DFT code, 2 runs (288 atoms): 26 to 36 s each on one H100.", "r²SCAN relaxation in our DFT code, 3 runs (288 atoms): 25 to 28 s each on one H100.", "HSE06 relaxation in our DFT code, 4 runs (288 to 289 atoms): 481 to 1,823 s each on 32 vCPUs (AMD EPYC, Intel Xeon).", "HSE06 single point with a search for lower states in our DFT code, 4 runs (288 to 289 atoms): 71 to 262 s each on one H100.", "HISS single point with a search for lower states in our DFT code, 2 runs (288 atoms): 87 to 104 s each on one H100.", "HISS single point with a search for lower states in our DFT code (289 atoms): 100 s on one H200.", "TASK single point with a search for lower states in our DFT code, 2 runs (288 atoms): 22 to 38 s each on one H100.", "TASK single point with a search for lower states in our DFT code (289 atoms): 215 s on 32 vCPUs (AMD EPYC).", "HSE06 relaxation in our DFT code (578 atoms): 81 s on one H200.", "HSE06 relaxation in our DFT code, 2 runs (577 atoms): 73 to 139 s each on one H100."]}